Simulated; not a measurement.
{"formula": "V6Ga5", "space_group": "P6_3/mmc", "property": "surface energy and work function", "of": {"face": "(0 0 0 1)", "terminations": ["V3Ga, with V3Ga4 at 1.28 Å beneath it as cut", "V3Ga4, with V3Ga at 1.28 Å beneath it as cut"]}, "method": {"name": "r²SCAN on a slab", "program": "dft"}, "notes": ["The slab's two sides differ, so its energy and stress are their means, and any pair of numbers is in the order of the terminations.", "The slab is bare and stoichiometric. A learned potential (PET-OMat) chose its cut and starting positions, from which r²SCAN relaxed it, with its middle held.", "The remaining notes are on the crystal's structure and ground state.", "r²SCAN can give a metal moments that are too large, or that the real one lacks, and can choose the wrong order."], "caution": "Some of these results are doubtful; see the notes after them.", "values": {"mean_surface_energy_J_per_m2": null, "work_function_eV": null}, "structure": {"cell": {"a": 8.443, "c": 5.105}, "sites": [["V", "6g", 0.5, 0, 0], ["V", "6h", 0.1565, 0.313, 0.25], ["Ga", "2a", 0, 0, 0], ["Ga", "2c", "1/3", "2/3", 0.25], ["Ga", "6h", 0.7964, 0.5928, 0.25]], "relaxed_in": "r²SCAN", "starting_structure": "a calculated one from the Materials Project", "slab": {"atoms": 44, "thickness_A": 10.2, "surface_cell": {"a": 8.44, "b": 8.44, "gamma": 120.0}}}, "ground_state": {"method": "r²SCAN", "program": "dft", "energy_above_hull_meV_per_atom": 32, "magnetic_order": "ferrimagnetic", "kind_of_order_is_decided_in_this_method": false}, "notes_on_the_results": {"notes": ["The slab, or the cell that it's set against, may not have kept the crystal's state of spins and orbitals. So its figures are unreliable, and none is given as a value.", "The cut breaks 29.2 V–Ga (2.56 to 2.76 Å), 16.2 Ga–Ga (2.55 to 3.23 Å) and 14.6 V–V (2.56 to 2.82 Å) bonds per nm², for the two new faces together.", "The remaining notes are on the crystal's structure and ground state.", "The magnetic order is undecided, since the lowest states are too close to rank with confidence.", "In its magnetic order, a distortion shifts atoms by up to 0.01 Å, which is averaged out in the structure that is given."], "on_the_method": {"known_error": "None applies, since it gives no value."}}, "run_times": {"this_property": ["The learned potential PET-OMat, first guess at the structure, which DFT may not use (22 atoms): 12 s on 4 vCPUs (AMD EPYC).", "The learned potential PET-OMat, screening and relaxations of candidate slabs, 3 runs (at most 96 atoms): from 57 s (1 face) to 4.1 min (7 faces) on 16 vCPUs (AMD EPYC), summing to 7.2 min.", "r²SCAN relaxation in a fixed cell, 5 runs (spin-polarised, cell with vacuum): from 5.6 min (44 atoms, 40 k-points, 8 steps) to 19 min (66 atoms, 25 k-points, 8 steps) on 16 vCPUs (AMD EPYC), summing to 51 min.", "r²SCAN single point, 8 runs (spin-polarised): from 75 s (22 atoms, 637 k-points) to 11 min (66 atoms, 49 k-points, cell with vacuum) on 16 vCPUs (AMD EPYC), summing to 40 min.", "Together these used 26 vCPU-hours.", "These runs were for 5 cuts of its faces together."]}}